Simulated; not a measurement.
{"formula": "SrBe2AsP", "space_group": "I4mm", "property": "orbital make-up of the electronic states", "method": {"name": "r²SCAN, with Löwdin's projections of the states", "program": "our DFT code", "known_error": "In our tests on 61 crystals, our DFT code and VASP agreed within 0.05 eV on a centre and 1 point on a share nine times in ten, but another choice of orbitals often changes a share by 10 to 60% of itself, and typically moves a centre by 0.1 eV, or by 0.3 for an early metal's d and 0.7 for a metal's p."}, "notes": ["Our DFT code projects the states on free atoms' orbitals, made orthogonal by Löwdin's method, and our own script averages over energy, so counts and shares are approximate.", "A shell's centre is the mean energy of the middle 80% of its filled states, over all its element's atoms, and its marks are the means around their 10% and 90% points. Its count includes its share of the bonds, so a formally empty shell has one too.", "Energies are from the valence-band top, and states are counted down to −17 eV. A shell may have gaps between its marks, so its centre is a mean and needn't be a level. Weight in a distant band can pull a mark far out, and the centre too.", "The shares of the highest filled and the lowest empty state are means over any states that are degenerate with them. Those within 0.3 eV can differ, since a flatter band nearby can outweigh that state.", "The rest of the states lies in shells that aren't named, such as most elements' outer s, or in no orbital, as between the atoms. Most metals' empty p shells aren't projected on, so their neighbours' counts and shares take in part of that weight.", "The empty d shell of Sr is projected on for the shares, and not for the counts.", "The d shell of Sr is wide enough to take in part of the neighbours' states, so its weight in the filled states can be too high."], "values": {"filled_shells": {"As 4s": {"electrons_per_atom": 1.4, "centre_eV": -10.55, "lower_mark_eV": -12.1, "upper_mark_eV": -4.6}, "As 4p": {"electrons_per_atom": 4.1, "centre_eV": -2.75, "lower_mark_eV": -5.1, "upper_mark_eV": -0.7}, "P 3p": {"electrons_per_atom": 4.1, "centre_eV": -3.03, "lower_mark_eV": -5.2, "upper_mark_eV": -0.8}}, "shares_within_0.3_eV_of_the_valence_band_top_percent": {"As 4p": 48, "P 3p": 39, "Sr 4d": 8, "the rest": 6}, "shares_within_0.3_eV_of_the_conduction_band_bottom_percent": {"Sr 4d": 68, "As 4p": 2, "P 3p": 2, "As 4s": 1, "the rest": 28}, "shares_of_the_highest_filled_state_percent": {"As 4p": 54, "P 3p": 41, "the rest": 5}, "shares_of_the_lowest_empty_state_percent": {"Sr 4d": 74, "the rest": 26}}, "structure": {"cell": {"a": 3.732, "c": 12.677}, "sites": [["Sr", "2a", 0, 0, 0], ["Be", "4b", 0, 0.5, 0.2431], ["As", "2a", 0, 0, 0.3499], ["P", "2a", 0, 0, 0.6447]], "relaxed_in": "r²SCAN", "starting_structure": "a calculated one from the Open Quantum Materials Database"}, "ground_state": {"method": "r²SCAN", "program": "our DFT code", "energy_above_hull_meV_per_atom": 4, "magnetic_order": "none"}, "notes_on_the_results": {"notes": ["The remaining notes are on the crystal's structure and ground state.", "At its size, the gap in r²SCAN is typically 20 to 40% too narrow, by our tests, and can be under half the real one."]}, "run_times": {"this_property": ["Our DFT code, r²SCAN single point with density of states, 2 runs (5 atoms, 8×8×8 k-mesh, 16×16×16 k-mesh for the density of states): 39 s each on 4 vCPUs (Intel Xeon).", "Of these, the runs added for the analysis of the shells (methods run: r²SCAN) used 2.6 vCPU-minutes.", "Of these, the runs added for the analysis of the band edges (methods run: r²SCAN) used 2.6 vCPU-minutes.", "A calculation may also rest on runs that weren't added for it."]}}